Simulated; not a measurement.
{"formula": "Ba2CoCl6", "space_group": "P2_1/c", "property": "Bader charges", "method": {"name": "r²SCAN+U+rVV10 (U = 2.3 eV on Co), with Bader's analysis of the density", "program": "our DFT code", "known_error": "In our tests on over 100 crystals, our DFT code's and VASP's mean charges of an element differed by 0.01 e in the median, and by about 0.3 e at most, in perchlorates, where our DFT code's match a calculation with all the electrons."}, "notes": ["Sites are numbered by element in the order of the structure's list, and are given only where an element's atoms differ by 0.05 e or more.", "A Bader charge is not an oxidation state: in a salt it's usually smaller, and in an alloy it also counts how the atoms share the space.", "Our own script averages the atoms' charges, and gives any maximum of the density on a bond between two like atoms of a non-metal or metalloid to those atoms.", "The remaining notes are on the crystal's structure and ground state.", "In our tests on five chlorides and bromides, the gap in r²SCAN with a U was up to 1.5 eV too narrow.", "r²SCAN+U+rVV10 can choose the wrong magnetic order, or give one to a crystal that really has none."], "caution": "The crystal's structure or ground state is in some doubt; see the notes after the results.", "values": {"mean_charges_e": {"Ba": 1.62, "Co": 1.28, "Cl": -0.75}, "charges_of_unlike_sites_e": {"Cl1": -0.75, "Cl2": -0.8, "Cl3": -0.77, "Cl4": -0.73, "Cl5": -0.76, "Cl6": -0.71}, "mean_basin_volumes_Å3": {"Ba": 25.6, "Co": 10.6, "Cl": 28.6}}, "structure": {"cell": {"a": 9.058, "b": 8.08, "c": 15.588, "beta": 125.18}, "sites": [["Ba", "4e", 0.0257, 0.2204, 0.4055], ["Ba", "4e", 0.4332, 0.1061, 0.2961], ["Co", "4e", 0.2996, 0.6425, 0.4317], ["Cl", "4e", 0.0102, 0.0783, 0.2055], ["Cl", "4e", 0.2113, 0.1032, 0.6357], ["Cl", "4e", 0.249, 0.5679, 0.5701], ["Cl", "4e", 0.286, 0.5735, 0.961], ["Cl", "4e", 0.3634, 0.7304, 0.3034], ["Cl", "4e", 0.3695, 0.149, 0.9253]], "relaxed_in": "r²SCAN+U+rVV10 (U = 2.3 eV on Co)", "starting_structure": "a measured one from the Crystallography Open Database"}, "ground_state": {"method": "r²SCAN+U+rVV10", "program": "our DFT code", "energy_above_hull_meV_per_atom": 8, "magnetic_order": "antiferromagnetic", "kind_of_order_is_decided_in_this_method": false}, "notes_on_the_results": {"notes": ["The remaining notes are on the crystal's structure and ground state.", "The magnetic order is undecided, since the lowest states are too close to rank with confidence."]}, "run_times": {"this_property": ["Our DFT code, r²SCAN+U+rVV10 single point with Bader charges (36 atoms, 48 k-points, spin-polarised): 3.1 min on 16 vCPUs (AMD EPYC)."]}}